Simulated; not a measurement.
{"formula": "ZrVFe", "space_group": "Imma", "property": "plasma frequency and Fermi velocity", "method": {"name": "r²SCAN", "program": "The DFT code and BoltzTraP2 26.3.1", "known_error": "In our tests on 28 metals, its plasma frequencies missed the measured ones by 13% in the median and were mostly too high, most of all in the magnets Fe and FeSn, at 1.7 and 2.6 times the measured."}, "notes": ["BoltzTraP2 interpolated the bands from 343 irreducible k-points. The sums over the Fermi surface are at 300 K, without spin–orbit coupling. The plasma frequency is Drude's, unscreened. All electrons are taken to have one mean free path λ, which isn't calculated. Correlations that make electrons heavier are left out.", "These are the figures of the magnetic order that is given, and can change much with that order.", "The remaining notes are on the crystal's structure and ground state.", "r²SCAN can give a metal moments that are too large, or that the real one lacks, and can choose the wrong order."], "caution": "The crystal's structure or ground state is in some doubt; see the notes after the results.", "structure": {"cell": {"a": 5.201, "b": 5.107, "c": 7.137}, "sites": [["Zr", "4e", 0, 0.25, 0.6272], ["V", "4c", 0.25, 0.25, 0.25], ["Fe", "4a", 0, 0, 0]], "relaxed_in": "r²SCAN", "starting_structure": "a calculated one from the Alexandria database"}, "values": {"plasma_frequency_eV": 3.79, "rms_fermi_velocity_1e5_m_per_s": 3.57, "resistivity_times_mean_free_path_1e-16_ohm_m2": 12.8, "lowest_plasma_frequency_eV": 3.64, "highest_plasma_frequency_eV": 3.92, "resistivity_times_mean_free_path_along_best_axis_1e-16_ohm_m2": 11.7, "resistivity_times_mean_free_path_along_worst_axis_1e-16_ohm_m2": 13.7, "spin_polarisation_of_current_percent": -7}, "ground_state": {"method": "r²SCAN", "program": "dft", "energy_above_hull_meV_per_atom": 0, "magnetic_order": "ferrimagnetic", "kind_of_order_is_decided_in_this_method": false}, "notes_on_the_results": {"notes": ["The plasma frequency is 3.92 eV along b, 3.79 along a and 3.64 along c, with a root mean square of 3.79.", "The resistivity times λ is 11.7 × 10⁻¹⁶ Ω m² along b, 13.0 along a and 13.7 along c, with a harmonic mean of 12.8.", "The mean plasma frequency is 2.58 eV for the majority spin and 2.77 eV for the minority spin, which add in squares. In these sums the two spins have 0.41 and 0.27 states per eV and atom, with root-mean-square velocities of 3.13 and 4.15 × 10⁵ m/s. With one relaxation time, the current's spin polarisation is 7%, in favour of the minority spin.", "The remaining notes are on the crystal's structure and ground state.", "The magnetic order is undecided, since the lowest states are too close to rank with confidence."]}, "run_times": {"this_property": ["r²SCAN single point with band energies, 3 runs (6 atoms, 10×10×10 k-mesh, spin-polarised): from 15 s (bands at 125 k-points) to 21 s (bands at 320 k-points) on 16 vCPUs (AMD EPYC), summing to 57 s.", "BoltzTraP2, band interpolation and Boltzmann transport, 2 runs (6 atoms, 13 bands): 6 s (125 irreducible k-points) and 8 s (343 irreducible k-points) on 4 vCPUs (AMD EPYC).", "Together these used 16 vCPU-minutes."]}}